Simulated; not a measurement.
{"series": "Exchange of hydroxide, oxide or water for C₂H₄O₂, to give W(VI) with 1 × acetate, at a net charge of q", "what_changes": "the net charge q, by protons", "about": "These values are gathered from the members' own records, and the series may have further members that aren't given here. A pair of members is compared in the methods that have both. The methods disagree on it if two put it in opposite orders, each by more than any stated margin, and it's otherwise too close to tell if one is within that margin. Signs are counted likewise. A percentage is null where the mean size is within the margin. Agreement between methods doesn't show that they're right.", "quantities": [{"quantity": "log₁₀ K of exchange, with 12 outer waters", "methods_and_checks": ["Single points in def2-TZVPD and SMD water, with any CCSD(T) in a local approximation (DLPNO) and near its basis limit, on B3LYP-D4's structures and vibrations of the lowest forms that a learned potential proposed, at 25 °C. Any CCSD(T) has ωB97M-V's outer waters. All methods share their arrangements, which scatter by about 6 kJ/mol a solute, so small differences between members may be chance. We found too few measured constants of this sort to check it. As a rough guide, this is the check of our binding constants. Against 553 binding constants that were measured, or follow from measured constants, ωB97M-V's values with 12 outer waters were 2.5 powers of ten off on average (50% of their mean size), with a mean error of +1.8.", "The local approximation can err more for a metal's oxo ions than for other species. On seven such reactions it was within 0.04 eV of canonical CCSD(T) for four, and off by 1.0, 2.2 and 2.3 powers of ten for the rest, the last being for HMnO₄'s pKa with no outer waters, which it puts at −2.0 against the canonical −4.3 (about 50% off)."], "members": [{"member": "q = 0", "note": "[WO₂(OH)₂(H₂O)₂] + C₂H₄O₂ ⇌ [WO₂(C₂H₃O₂)(OH)(H₂O)₂] + H₂O.", "ωB97M-V": 1.6, "PBE0-D3(BJ)": 1.5, "r²SCAN-D4": 1.2, "CCSD(T)": 1.8}, {"member": "q = −1", "note": "[WO₃(OH)]⁻ + C₂H₄O₂ + H₂O ⇌ [WO₂(C₂H₃O₂)(OH)₂(H₂O)]⁻.", "ωB97M-V": 3.0, "PBE0-D3(BJ)": -2.1, "r²SCAN-D4": 1.4, "CCSD(T)": 1.2}, {"member": "q = −2", "note": "[WO₄]²⁻ + C₂H₄O₂ + H₂O ⇌ [WO₂(C₂H₃O₂)(OH)₃]²⁻.", "ωB97M-V": -1.4, "PBE0-D3(BJ)": -6.1, "r²SCAN-D4": -3.1, "CCSD(T)": -3.3}], "agreement": {"margin": 0.5, "all methods": {"on_each_member's_sign": {"agree": 2, "disagree": 1}, "on_each_pair's_order": {"agree": 2, "disagree": 1}}, "PBE0-D3(BJ) against ωB97M-V": {"on_each_member's_sign": {"agree": 2, "disagree": 1}, "on_each_pair's_order": {"agree": 2, "disagree": 1}, "mean_difference": -3.3, "mean_absolute_difference_as_percent_of_the_mean_size": 165.0, "mean_absolute_difference_in_changes_between_members_as_percent_of_their_mean_size": 113.6}, "r²SCAN-D4 against ωB97M-V": {"on_each_member's_sign": {"agree": 3, "disagree": 0}, "on_each_pair's_order": {"agree": 2, "disagree": 0, "too_close_to_tell": 1}, "mean_difference": -1.23, "mean_absolute_difference_as_percent_of_the_mean_size": 61.7, "mean_absolute_difference_in_changes_between_members_as_percent_of_their_mean_size": 29.5}, "CCSD(T) against ωB97M-V": {"on_each_member's_sign": {"agree": 3, "disagree": 0}, "on_each_pair's_order": {"agree": 2, "disagree": 1}, "mean_difference": -1.17, "mean_absolute_difference_as_percent_of_the_mean_size": 65.0, "mean_absolute_difference_in_changes_between_members_as_percent_of_their_mean_size": 47.7}}}, {"quantity": "log₁₀ K of exchange, with no outer waters", "methods_and_checks": ["Single points in def2-TZVPD and SMD water, with any CCSD(T) in a local approximation (DLPNO) and near its basis limit, on B3LYP-D4's structures and vibrations of the lowest forms that a learned potential proposed, at 25 °C. Each species' form was chosen by ωB97M-V, allowing for outer waters, and so needn't be its lowest without them, or in another method. We found too few measured constants of this sort to check it. As a rough guide, this is the check of our binding constants. Against 553 binding constants that were measured, or follow from measured constants, ωB97M-V's values with no outer waters were 9.3 powers of ten off on average (185% of their mean size), with a mean error of +9.3.", "The local approximation can err more for a metal's oxo ions than for other species. On seven such reactions it was within 0.04 eV of canonical CCSD(T) for four, and off by 1.0, 2.2 and 2.3 powers of ten for the rest, the last being for HMnO₄'s pKa with no outer waters, which it puts at −2.0 against the canonical −4.3 (about 50% off)."], "members": [{"member": "q = 0", "note": "[WO₂(OH)₂(H₂O)₂] + C₂H₄O₂ ⇌ [WO₂(C₂H₃O₂)(OH)(H₂O)₂] + H₂O.", "ωB97M-V": -0.9, "PBE0-D3(BJ)": -0.4, "r²SCAN-D4": -0.5, "LC-ωPBE-D3(BJ)": -0.6, "CCSD(T)": -0.7}, {"member": "q = −1", "note": "[WO₃(OH)]⁻ + C₂H₄O₂ + H₂O ⇌ [WO₂(C₂H₃O₂)(OH)₂(H₂O)]⁻.", "ωB97M-V": -0.8, "PBE0-D3(BJ)": -1.8, "r²SCAN-D4": 0.6, "LC-ωPBE-D3(BJ)": -1.0, "CCSD(T)": -2.6}, {"member": "q = −2", "note": "[WO₄]²⁻ + C₂H₄O₂ + H₂O ⇌ [WO₂(C₂H₃O₂)(OH)₃]²⁻.", "ωB97M-V": -2.6, "PBE0-D3(BJ)": -4.1, "r²SCAN-D4": -1.5, "LC-ωPBE-D3(BJ)": -3.1, "CCSD(T)": -4.5}], "agreement": {"margin": 0.5, "all methods": {"on_each_member's_sign": {"agree": 1, "disagree": 1, "too_close_to_tell": 1}, "on_each_pair's_order": {"agree": 2, "disagree": 1}}, "PBE0-D3(BJ) against ωB97M-V": {"on_each_member's_sign": {"agree": 2, "disagree": 0, "too_close_to_tell": 1}, "on_each_pair's_order": {"agree": 2, "disagree": 0, "too_close_to_tell": 1}, "mean_difference": -0.667, "mean_absolute_difference_as_percent_of_the_mean_size": 69.8, "mean_absolute_difference_in_changes_between_members_as_percent_of_their_mean_size": 111.1}, "r²SCAN-D4 against ωB97M-V": {"on_each_member's_sign": {"agree": 1, "disagree": 1, "too_close_to_tell": 1}, "on_each_pair's_order": {"agree": 2, "disagree": 0, "too_close_to_tell": 1}, "mean_difference": 0.967, "mean_absolute_difference_as_percent_of_the_mean_size": 67.4, "mean_absolute_difference_in_changes_between_members_as_percent_of_their_mean_size": 55.6}, "LC-ωPBE-D3(BJ) against ωB97M-V": {"on_each_member's_sign": {"agree": 3, "disagree": 0}, "on_each_pair's_order": {"agree": 2, "disagree": 0, "too_close_to_tell": 1}, "mean_difference": -0.133, "mean_absolute_difference_as_percent_of_the_mean_size": 23.3, "mean_absolute_difference_in_changes_between_members_as_percent_of_their_mean_size": 44.4}, "CCSD(T) against ωB97M-V": {"on_each_member's_sign": {"agree": 3, "disagree": 0}, "on_each_pair's_order": {"agree": 2, "disagree": 0, "too_close_to_tell": 1}, "mean_difference": -1.17, "mean_absolute_difference_as_percent_of_the_mean_size": 90.7, "mean_absolute_difference_in_changes_between_members_as_percent_of_their_mean_size": 116.7}}}, {"quantity": "the product's shortest bond from the centre to that ligand, in Å", "methods_and_checks": ["B3LYP-D4 in C-PCM water, with no outer waters. Each species' form was chosen by ωB97M-V, allowing for outer waters, and so needn't be its lowest without them, or in another method."], "members": [{"member": "q = 0", "note": "In [WO₂(C₂H₃O₂)(OH)(H₂O)₂].", "B3LYP-D4": 2.023}, {"member": "q = −1", "note": "In [WO₂(C₂H₃O₂)(OH)₂(H₂O)]⁻.", "B3LYP-D4": 2.221}, {"member": "q = −2", "note": "In [WO₂(C₂H₃O₂)(OH)₃]²⁻.", "B3LYP-D4": 2.335}]}]}